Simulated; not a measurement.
{"formula": "Ti3ZnN", "space_group": "P6_3/mmc", "property": "orbital make-up of the electronic states", "method": {"name": "r²SCAN, with Löwdin's projections of the states", "program": "our DFT code", "known_error": "In our tests on 61 crystals, our DFT code and VASP agreed within 0.05 eV on a centre and 1 point on a share nine times in ten, but another choice of orbitals often changes a share by 10 to 60% of itself, and typically moves a centre by 0.1 eV, or by 0.3 for an early metal's d and 0.7 for a metal's p."}, "notes": ["Our DFT code projects the states on free atoms' orbitals, made orthogonal by Löwdin's method, and our own script averages over energy, so counts and shares are approximate.", "A shell's centre is the mean energy of the middle 80% of its filled states, over all its element's atoms, and its marks are the means around their 10% and 90% points. Its count includes its share of the bonds, so a formally empty shell has one too.", "What a shell has below the lowest energy that is counted, as in the 2s bands of N, O and F, is left out, so its count can be short.", "In our tests against measurement (in arXiv:1505.05245 and arXiv:2007.11150), r²SCAN put the d states of Zn and Cd 1.6 to 3.2 eV too high.", "Energies are from the Fermi level, and states are counted down to −12 eV, or −17 for Zn 3d. A shell may have gaps between its marks, so its centre is a mean and needn't be a level. Weight in a distant band can pull a mark far out, and the centre too.", "Densities of states are of both spins, and are converged to about 5%, except beside narrow peaks and in dips. Those at the Fermi level are averaged over about 0.1 eV, so beside a steep edge they take in its tail.", "The rest of the states lies in shells that aren't named, such as most elements' outer s, or in no orbital, as between the atoms. Most metals' empty p shells aren't projected on, so their neighbours' counts and shares take in part of that weight."], "values": {"filled_shells": {"Ti 3d": {"electrons_per_atom": 2.9, "centre_eV": -1.83, "lower_mark_eV": -5.6, "upper_mark_eV": -0.3}, "Zn 3d": {"electrons_per_atom": 9.9, "centre_eV": -6.97, "lower_mark_eV": -7.1, "upper_mark_eV": -6.8}, "N 2p": {"electrons_per_atom": 4.1, "centre_eV": -5.4, "lower_mark_eV": -6.9, "upper_mark_eV": -3.1}}, "states_at_the_fermi_level_per_eV_per_atom": 0.3, "mean_states_per_eV_per_atom_in_ranges_from_the_fermi_level": {"−1.5 to 0 eV": 0.8, "−0.3 to 0 eV": 0.58, "0 to 0.3 eV": 0.24, "0 to 1.5 eV": 0.83}, "shares_at_the_fermi_level_percent": {"Ti 3d": 90, "N 2p": 2, "Zn 3d": 1, "the rest": 7}, "states_at_the_fermi_level_per_eV_per_atom_of_its_element": {"Ti 3d": 0.45, "Zn 3d": 0.012, "N 2p": 0.028}}, "structure": {"cell": {"a": 5.683, "c": 4.876}, "sites": [["Ti", "6h", 0.8324, 0.6648, 0.25], ["Zn", "2c", "1/3", "2/3", 0.25], ["N", "2a", 0, 0, 0]], "relaxed_in": "r²SCAN", "starting_structure": "a calculated one from the Alexandria database"}, "ground_state": {"method": "r²SCAN", "program": "our DFT code", "energy_above_hull_meV_per_atom": 101, "magnetic_order": "none"}, "notes_on_the_results": {"notes": ["Within 1.5 eV of the Fermi level the density of states, per eV and atom and averaged over about 0.1 eV, is highest (1.34) at +1.05 eV. Within 1.5 eV of the Fermi level it is lowest (0.23) at +0.20 eV.", "The remaining notes are on the crystal's structure and ground state.", "The crystal lies 101 meV per atom above another structure of this formula, one from the Materials Project in space group Cmcm."]}, "run_times": {"this_property": ["Our DFT code, r²SCAN single point with density of states (10 atoms, 7×7×7 k-mesh, 14×14×14 k-mesh for the density of states): 11 s on 16 vCPUs (AMD EPYC)."]}}